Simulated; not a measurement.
{"step": "CH3C(C)CH2* + O* → CH3C(C)CH* + OH*", "face": "Ru(0001)", "about": "Part of a network of reactions for the thermal atomic layer deposition of Ru on itself. The slab was cut from the crystal at rev-vdW-DF2's lattice (a = 2.711, c = 4.276 Å), and is 6.4 Å thick, with its lowest 50% of atoms held. In rev-vdW-DF2's tests of this slab with Cl, CO and an adatom, a finer k-mesh than the energies' moved an energy of adsorption by up to 0.01 eV (0.5%), a wider cell (where the site was the same) by 0.01 eV (0.6%), and more held layers by 0.07 eV (3.3%), where the percentages are of those energies' mean size.", "method": "Plane-wave PAW DFT in our DFT code. rev-vdW-DF2 made the structures and vibrations, from starts that learned potentials proposed, and r²SCAN+rVV10, optB88-vdW and RPBE are single points on those structures. optB88-vdW is close kin to rev-vdW-DF2, so their agreement shows little, and RPBE has no dispersion, so it binds large fragments too weakly. A star marks what is adsorbed. Each fragment is alone in its cell on a clean face, where a film that grows is crowded and rough. Energies are electronic, with no zero-point energy unless they say so. The slab is Ru64, with its lowest 32 atoms held, in a cell of 1.02 nm² by 25 Å, with a dipole correction. Its k-mesh is 2×2 shifted for structures and 3×3 shifted for energies, which are extrapolated from a Gaussian smearing of 0.2 eV. Each energy had a search for lower electronic states. rev-vdW-DF2's also tested for a magnet, and the other methods have spin only where it found one. Wavenumbers are with the slab held still, so by the reduced mass the stretch of a bond to one of its atoms is too low, by up to about half where that atom is much the lighter. Reactants and products are each at their lowest found, and apart, from runs that aren't among those timed here. Atoms count as bonded within 1.22 times the sum of their covalent radii plus 0.1 Å, and hollows of different stacking aren't told apart.", "search": "The learned potential PET-MAD began 18 scans and 40 guesses with the bonds half made, and refined the lowest, which it also tried at 24 other places. Another learned potential climbed from 32 copies of the lowest tops. DFT tried 2 of the lowest paths, and a lower one may exist. Moves between sites and conformers are taken to be faster than the step. One calculator jumped between all these structures, which is the likely cause of any warning on its trajectory's energy.", "known_errors": ["Against 15 barriers of small molecules on Ru, Rh, Ir and NiAl, derived from measurements (three are those of functionals that match molecular beams, one of them RPBE), the mean absolute error was 0.41 eV (46% of the mean size) in rev-vdW-DF2, 0.50 (55%) in r²SCAN+rVV10, 0.35 (39%) in optB88-vdW and 0.16 (18%) in RPBE. On average rev-vdW-DF2 put the 7 from the gas 0.56 eV (77%) too low, the 5 splittings on the surface 0.29 eV (31%) too low and the 3 recombinations 0.28 eV (22%) too high. In rev-vdW-DF2, 29 differences between them of over 0.2 eV (0.87 on average) were 58% off, and 86% had the right sign. So rev-vdW-DF2 missed our pass mark (0.2 eV and 25%, with differences under 50% off and 85% right in sign). RPBE met it. Trends between faces are barely tested. No measured case had a halogen, a precursor or a large ligand, or was on Mo or a silicide.", "A random 162 steps were searched again on PET-MAD alone, about three times as hard and from another seed. In rev-vdW-DF2 its top was over 0.1 eV lower (about 14% of a typical barrier) in 24, and that much higher in 11. Only 10 of the lower ones were converged saddles that lead to the products, and those were at most 0.5 eV lower.", "As a test of the program alone, VASP made r²SCAN+rVV10 single points on the same structures for 1099 steps of smaller fragments without spin. Its barriers differed from our DFT code's by a mean 0.004 eV (0.6% of their mean size), and by at most 0.03."], "outcome": "The top is a saddle that was converged on DFT's forces, with a negative curvature along its mode. DFT relaxations from its two sides gave the structures before and after it. Those could stop at 0.05 eV/Å, so either may be a shelf and no true minimum.", "top_above_the_reactants_eV": {"rev-vdW-DF2": 1.47, "r²SCAN+rVV10": 1.57, "optB88-vdW": 1.53, "RPBE": 1.49, "range": "0.10 eV, 7% of their mean size (0.10 eV without RPBE)"}, "reaction_energy_eV": {"rev-vdW-DF2": 0.49, "r²SCAN+rVV10": 0.54, "optB88-vdW": 0.5, "RPBE": 0.45, "range": "0.09 eV, 18% of their mean size (0.05 eV without RPBE)", "signs": "agree"}, "rates": {"about": "By transition-state theory, at kT/h over the highest in free energy of the top and the two sides, with no tunnelling, diffusion or count of equivalent paths. Where two fragments meet, a constant is per site, and is to be multiplied by both coverages. The adsorbate's atoms vibrate harmonically on a rigid slab, with imaginary modes and those under 50 cm⁻¹ raised to that, which understates the entropy of what is loosely bound.", "°C": [200, 300, 400], "forward": {"rev-vdW-DF2_zero_point_change_to_the_top_eV": -0.13, "rev-vdW-DF2_prefactor_over_the_top_at_300_°C_per_s": "8.9e+12", "log10_rate_constant_per_s": {"rev-vdW-DF2": [-1.3, 1.2, 3.0], "r²SCAN+rVV10": [-2.4, 0.3, 2.3], "optB88-vdW": [-2.0, 0.7, 2.6], "RPBE": [-1.6, 1.0, 2.9], "range": [1.1, 0.9, 0.7], "range_without_RPBE": [1.1, 0.9, 0.7]}}, "backward": {"rev-vdW-DF2_zero_point_change_to_the_top_eV": -0.11, "rev-vdW-DF2_prefactor_over_the_top_at_300_°C_per_s": "3.0e+12", "log10_rate_constant_per_s": {"rev-vdW-DF2": [3.1, 4.8, 5.9], "r²SCAN+rVV10": [2.6, 4.3, 5.5], "optB88-vdW": [2.6, 4.3, 5.5], "RPBE": [2.6, 4.3, 5.5], "range": [0.5, 0.5, 0.4], "range_without_RPBE": [0.5, 0.5, 0.4]}}}, "in_rev-vdW-DF2": {"apart": {"CH3C(C)CH2*": "C to 3 Ru; C to 1 Ru; C to 2 Ru", "O*": "O to 3 Ru", "CH3C(C)CH*": "C to 3 Ru; C to 1 Ru; C to 2 Ru", "OH*": "O to 3 Ru"}, "along_the_path": {"before": {"eV_against_the_top_on_the_structures_mesh": -1.07, "parting_C3–H4_Å": 1.09, "forming_H4–O10_Å": 2.29, "bonded": "C to 3 Ru; C to 1 Ru (×2); O to 3 Ru"}, "top": {"eV_against_the_top_on_the_structures_mesh": 0.0, "parting_C3–H4_Å": 1.45, "forming_H4–O10_Å": 1.23, "bonded": "C to 3 Ru; C to 1 Ru; C to 2 Ru; H to 1 Ru; O to 3 Ru"}, "after": {"eV_against_the_top_on_the_structures_mesh": -0.91, "parting_C3–H4_Å": 3.63, "forming_H4–O10_Å": 0.97, "bonded": "C to 3 Ru; C to 1 Ru; C to 2 Ru; O to 3 Ru"}}, "at_the_top": {"bonds_to_the_slab_Å": {"C1–Ru(s)": [1.98, 2.02, 2.09], "C2–Ru(s)": [2.2], "C3–Ru(s)": [2.21, 2.24], "H4–Ru(s)": [1.98], "O10–Ru(s)": [2.04, 2.08, 2.25]}, "own_bonds_Å": {"C1–C2": 1.44, "C2–C3": 1.46, "C2–C6": 1.5, "H4–O10": 1.23}, "bader_charge_e": -1.33, "bader_charges_e": {"C1": -0.49, "C2": -0.05, "C3": -0.42, "C6": 0.03, "O10": -0.93}, "work_function_eV": {"clean": 5.3, "with_it": 4.68}, "d_band_centre_of_the_bonded_atoms_when_clean_eV": -1.46, "largest_move_of_a_slab_atom_Å": 0.14, "wavenumbers_cm-1": "1419i 113 153 160 182 290 321 356 376 467 481 542 571 643 819 861 971 994 1051 1069 1192 1292 1338 1347 1418 1424 2931 2972 2994 3022", "structure_Å": "C1 0.00 0.00 1.27; C2 0.85 -0.74 2.17; C3 1.02 -2.14 1.83; H4 -0.38 -2.50 1.92; H5 1.74 -2.69 2.45; C6 1.56 -0.11 3.33; H7 0.96 -0.23 4.24; H8 1.70 0.97 3.15; H9 2.54 -0.58 3.49; O10 -1.53 -2.39 1.48; Ru(s) -1.42 -0.84 0.10; Ru(s) 1.48 -0.85 0.06; Ru(s) 0.03 1.59 0.09; Ru(s) 0.07 -3.20 0.12; Ru(s) -2.74 -3.21 0.05"}}, "run_times": ["a search for a fragment's poses with the learned potential PET-MAD (73 atoms): 208 s on 16 vCPUs (AMD EPYC).", "a search for a step's saddles with the learned potential PET-MAD (74 atoms): 1,143 s on 16 vCPUs (AMD EPYC).", "rev-vdW-DF2 search for a saddle and its ends in our DFT code, with the learned potential PET-MAD choosing the steps (74 atoms): 916 s on 16 vCPUs (AMD EPYC).", "rev-vdW-DF2 relaxation of a slab in our DFT code (64 atoms): 29 s on 16 vCPUs (AMD EPYC).", "rev-vdW-DF2 single point on a slab in our DFT code, with a search for lower electronic states, 3 runs (64 to 74 atoms): 18 to 434 s each on 16 vCPUs (AMD EPYC).", "r²SCAN+rVV10 single point on a slab in our DFT code, with a search for lower electronic states, 2 runs (64 to 74 atoms): 115 to 283 s each on 16 vCPUs (AMD EPYC).", "optB88-vdW single point on a slab in our DFT code, with a search for lower electronic states, 2 runs (64 to 74 atoms): 35 to 84 s each on 16 vCPUs (AMD EPYC).", "RPBE single point on a slab in our DFT code, with a search for lower electronic states, 2 runs (64 to 74 atoms): 31 to 77 s each on 16 vCPUs (AMD EPYC).", "searches for saddles and their ends with a learned potential, and not DFT (74 atoms): 20 s on one shared H100.", "rev-vdW-DF2 force constants of an adsorbate by finite differences in our DFT code, 2 runs (74 atoms): 637 to 675 s each on 16 vCPUs (AMD EPYC)."]}